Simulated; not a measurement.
{"formula": "GaAl3O6", "space_group": "P-1", "property": "point defect", "of": {"defect": "F on O's site", "site": ["O", "2i", 0.1165, 0.8329, 0.6678]}, "method": {"name": "HSE06 supercell at one k-point, with the atoms relaxed from where r²SCAN left them after a search in PBEsol, and corrected for its size, with r²SCAN's changes of energy in a larger supercell of 240 atoms", "program": "VASP 6.6.1, with our DFT code for the band gap and the permittivities, and pydefect 0.10.1 for the correction", "known_error": "Twenty donors' levels were 0.13 eV from measured ones on average, but the eight deeper than 0.1 eV were 0.3 off and the worst 1.2; those tests had no larger supercell and no relaxation in the hybrid."}, "notes": ["Only the nearest neighbours are listed, so longer bonds may be left out. An element's sites are numbered in the order in which the structure lists them.", "The remaining notes are on the crystal's structure and ground state.", "The gap in r²SCAN is typically 20 to 30% too narrow, by our tests."], "caution": "Some of these results are doubtful; see the notes after them.", "structure": {"cell": {"a": 5.67, "b": 5.864, "c": 6.13, "alpha": 76.17, "beta": 76.28, "gamma": 89.99}, "sites": [["Ga", "2i", 0.2041, 0.2051, 0.181], ["Al", "2i", 0.2035, 0.7043, 0.1822], ["Al", "2i", 0.3173, 0.0799, 0.6822], ["Al", "2i", 0.3179, 0.579, 0.6813], ["O", "2i", 0.1093, 0.3299, 0.6803], ["O", "2i", 0.1165, 0.8329, 0.6678], ["O", "2i", 0.2577, 0.5078, 0.003], ["O", "2i", 0.2586, 0.9907, 0.0034], ["O", "2i", 0.433, 0.6613, 0.3453], ["O", "2i", 0.4389, 0.1643, 0.3518]], "relaxed_in": "r²SCAN", "starting_structure": "an ordered model of a disordered alloy, made by putting other elements into a structure from the Materials Project or the Crystallography Open Database and relaxing it with the learned potential PET-OMat"}, "values": {"host_band_gap_eV": 5.8, "stable_charges": null, "transition_levels": [{"charges": "+1/-1", "above_valence_band_eV": null, "below_conduction_band_eV": null}]}, "ground_state": {"method": "r²SCAN", "program": "our DFT code", "energy_above_hull_meV_per_atom": 12, "magnetic_order": "none"}, "notes_on_the_results": {"notes": ["Charges from +1 to −1 were calculated, in a supercell of 120 atoms whose images lie 10.2 Å apart. There, at one mean-value k-point, away from Γ, VASP relaxed 35 defect structures with PBEsol, and then, with r²SCAN, the best at each charge that the defect held. A relaxation stops, often at its first step in the second functional, once it is predicted to gain under 4 meV more in the first or 8 meV in the second, and that gain is counted. One that runs out of steps may have up to 50 meV left. The size correction (after Kumagai and Oba) uses a static permittivity of 8.2 to 9.6 by axis. Each of three sites of O had its own search through the charges. The numbers here are for the site O2, on which the defect costs least in r²SCAN, to within 0.05 eV, at a charge of 0. Of the six sites that O has, only three were calculated.", "VASP then relaxed the perfect cell and four of the defect's structures in HSE06, on the same lattice. The perfect cell's atoms moved by up to 0.01 Å, which gained 0.03 eV, and the defect's structures were given the same moves beforehand. The valence-band top is the perfect cell's highest level, moved by r²SCAN's step from its k-point to the true top. The gap of 5.80 eV is HSE06's by our DFT code on r²SCAN's structure, plus the 0.04 eV by which relaxing widened it at the cell's k-point.", "With r²SCAN, VASP also relaxed the states that are stable or nearly so in a larger supercell, of 240 atoms whose images lie 14.1 Å apart, and corrected them likewise. That changed their energies by 0.00 eV at +1, +0.01 eV at 0 and +0.02 eV at −1. HSE06 wasn't run in that cell, and its energies at those charges are given the same changes.", "As the Fermi level rises through the gap, the defect's charge seems to go from +1 to −1. (+1/−1) isn't settled: at a charge of 0, the study in r²SCAN, with self-interaction taken out, traps its electron, and the hybrid binds it less than that study does, and by under 0.6 eV if at all, starting from a structure from that study. Whatever that state's energy, the charges +1 and −1 cross 5.26 eV above the valence-band top and 0.54 eV below the conduction-band bottom, so the donor level is at least that deep. The charge of −1 may not be stable at all, since the state at a charge of 0 may lie lower.", "Counting from the valence-band top, the study from r²SCAN's energies, in HSE06's gap of 5.76 eV on r²SCAN's structure, has (+1/0) at 4.52 eV. That study's energy at a charge of 0 isn't plain r²SCAN's, whose self-interaction tends to spread a carrier. The trapped electron's energy is taken from its orbital, as calculated in the same structure without that carrier. Not all of that study's levels are settled.", "At a charge of +1, it has 1 Ga at 1.97 Å and 2 Al at 2.06 Å, where O had 1 Ga at 1.81 Å and 2 Al at 1.87 Å. At a charge of −1, it has 1 Al at 1.83 Å and 1 Ga at 2.08 Å, where O had 1 Ga at 1.81 Å and 2 Al at 1.87 Å (of which 1 Ga is now 2.47 Å away and 2 Al are now 2.51 to 2.64 Å away), and lies 1.4 Å off the site.", "The defect's own relaxation in HSE06 gained 0.02 eV at +1 and 0.02 eV at −1. With self-interaction taken out, the study in r²SCAN traps an electron 1.24 eV from the conduction-band bottom, at a charge of 0. Methods can differ by half an eV or more on such a carrier, even on one structure.", "The levels on the other sites are only for information, and are from r²SCAN's energies in the first supercell, counted from HSE06's valence-band top. On O6 it costs 0.35 eV more in mid-gap, and has (+1/0) at 4.71 eV. On O3 it costs 0.41 eV more in mid-gap, and has (+1/0) at 4.30 eV; (0/−1) unsettled at 5.59 eV.", "These further numbers aren't settled. A state at a charge of 0 isn't counted, since a carrier is bound less than in r²SCAN with its self-interaction taken out. If it is counted, then by HSE06's own states, at +1, 0 and −1, the metastable (+1/0) lies 0.40 eV below the conduction-band bottom.", "No starting structure put a second electron into the first one's distortion, so a state with two may lie lower than any here, which would deepen its level or add one.", "HSE06 often makes so wide a gap too narrow, by a few tenths of an eV or, in the widest, by over 2 eV, so levels may lie further from one edge or both than is given, and one just inside the true gap may be missed."]}, "run_times": {"this_property": ["Our DFT code, r²SCAN single point (20 atoms, 48 k-points): 9 s on 4 vCPUs (Intel Xeon 6975P-C).", "Our DFT code, HSE06 single point with band energies (20 atoms, 36 k-points, bands at 6 k-points): 82 s on 16 vCPUs (AMD EPYC).", "Our DFT code, r²SCAN single point with band energies (20 atoms, 100 k-points, bands at 4 k-points): 10 s on 4 vCPUs (AMD EPYC 9R45).", "Our DFT code, r²SCAN DFPT Γ-point phonons, permittivity and Born charges with their ground state (20 atoms, 48 k-points, further k-points of its own for the field's response): 4 s on one H100 GPU.", "pydefect, finite-size charge corrections, 45 runs: 2 to 4 s each on 4 vCPUs, summing to 2.1 min.", "Its runs, timed or not, include those on the perfect crystal, and the semilocal search for the defect's structures."]}}